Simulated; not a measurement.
{"formula": "YPdAuZn", "space_group": "R3m", "property": "Mössbauer parameters", "of": {"nucleus": "197Au"}, "method": {"name": "r²SCAN", "program": "dft", "known_error": "Those of linear gold(I) were 11 to 38% too small, and those of square-planar gold(III) up to 1.9 mm/s off, most of all where the measured one is near zero."}, "notes": ["Spin–orbit coupling is left out, which can move the gradients at and beside Au. In our tests it moved some heavy elements' by next to nothing, and Bi's in Bi₂Se₃ by over half.", "The line was fitted to shifts from −1.47 to +2.45 mm/s, so one outside that range may be further off."], "structure": {"cell": {"a": 4.444, "c": 13.562}, "sites": [["Y", "3a", 0, 0, 0], ["Pd", "3a", 0, 0, 0.2161], ["Au", "3a", 0, 0, 0.7814], ["Zn", "3a", 0, 0, 0.5134]], "relaxed_in": "r²SCAN", "starting_structure": "a calculated one from the Alexandria database"}, "values": {"sites": {"Au": {"isomer_shift_mm_per_s": null, "quadrupole_splitting_mm_per_s": 1.92, "Vzz_1e21_V_per_m2": 18.1, "asymmetry": 0, "Vzz_axis": "along c (towards a neighbouring Y)"}}}, "ground_state": {"method": "r²SCAN", "program": "dft", "energy_above_hull_meV_per_atom": 70, "magnetic_order": "none"}, "notes_on_the_results": {"notes": ["The parameters are for atoms at rest. Velocities are for the γ ray of 77.3 keV. The splitting has the sign of eQVzz, for the ground level's tabulated quadrupole moment Q of +547 mb (Stone, IAEA, INDC(NDS)-0833, 2021).", "At Au the isomer shift comes out as +5.32 mm/s.", "By Löwdin's projections in the DFT code, Au's d orbitals hold 9.66 electrons, and dxy + dx²−y² − (dxz + dyz)/2 − dz² is 0.00, with z along the axis of Vzz. These counts move charge from anions to cations, so they compare only between sites with like neighbours, and to about 0.03 electron. A positive imbalance makes Vzz more positive, but uneven p orbitals, which aren't counted, often outweigh it.", "The isomer shift is against a source in Pt, from the density at the nucleus by a straight line that is fitted to the measured shifts of 12 sites. It misses those by nearly a fifth of their range, so the shift isn't given as a value."]}, "run_times": {"this_property": ["r²SCAN single point with electric field gradients (4 atoms, 12,500 k-points): 2.3 min on 4 vCPUs (Intel Xeon).", "r²SCAN single point with electric field gradients on a coarser k-mesh as a check (4 atoms, 5,400 k-points): 73 s on 4 vCPUs (Intel Xeon).", "r²SCAN single point (4 atoms, 2,700 k-points): 41 s on 4 vCPUs (AMD EPYC).", "Together these used 17 vCPU-minutes."]}}